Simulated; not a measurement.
{"formula": "MnHfSe3", "space_group": "Ama2", "property": "relaxed structure and formation energy", "method": {"name": "r²SCAN+rVV10", "program": "dft", "known_error": "On layered crystals in our tests, it missed measured formation enthalpies by 0.08 eV per atom and volumes by 1.9% on average. Its competing phases and elements may have used any of our builds. Put on one zero, their energies agreed within 0.13 meV per atom in nine of ten, but about one magnetic run in fifty ended in another state."}, "notes": ["The values with spin–orbit coupling rest on a further run, with no atom moved and the spins started along c. All the others leave it out.", "The hull is built from a list of measured and predicted phases of these elements, in the same method. Most of those were relaxed by a learned potential and then loosely by DFT, which in a few left the potential's cell as it was.", "In our tests the cohesive energies of 22 transition metals missed by 0.4 eV per atom on average, and a compound carries its elements' errors in proportion.", "A label such as Se1 counts that element's sites, in the structure's order.", "Our list of phases has no other structure of this formula, so none was compared.", "Its gap is called direct or indirect in the zone of the magnetic cell, which is twice as large as the crystal's primitive cell and folds its bands.", "Without a U, the gap in r²SCAN+rVV10 of a compound with moments on an open d shell can be several times too narrow.", "r²SCAN+rVV10 can choose the wrong magnetic order, or give one to a crystal that really has none."], "caution": "Some of these results are doubtful; see the notes after them.", "values": {"formation_energy_eV_per_atom": -1.207, "energy_above_hull_meV_per_atom": 92, "cohesive_energy_eV_per_atom": 4.86, "band_gap_eV": 0.87, "gap_is_direct": true, "least_direct_gap_eV": 0.87, "density_g_per_cm3": 6.54, "volume_Å3_per_atom": 23.9, "magnetic_order": "antiferromagnetic", "kind_of_order_is_decided_in_this_method": true, "net_moment_μB_per_formula_unit": 0.0, "formation_energy_with_spin_orbit_eV_per_atom": -1.205, "band_gap_with_spin_orbit_eV": 0.87, "dimensions_of_bonding": 2, "is_polar": true, "nearest_neighbours_Å": {"Hf–Se": 2.5, "Mn–Se": 2.54}, "neighbours": {"Mn": "6 Se at 2.54 to 2.93 Å [MnSe₆ octahedron, uneven bonds, angles 81 to 97°]", "Hf": "6 Se at 2.50 to 2.95 Å [HfSe₆ octahedron, uneven bonds, angles 83 to 97°]", "Se1": "1 Mn at 2.60 Å and 2 Hf at 2.60 Å", "Se2": "3 Hf (2 at 2.76 and 1 at 2.95 Å) and 3 Mn (1 at 2.77 and 2 at 2.93 Å)", "Se3": "1 Hf at 2.50 Å and 2 Mn at 2.54 Å"}, "shortest_distances_of_other_pairs_Å": {"Mn–Hf": 3.57, "Mn–Mn": 3.8, "Hf–Hf": 3.8}, "lowest_mixture_of_other_formulas": [{"formula": "HfSe2", "space_group": "P-3m1", "share_of_atoms": 0.6, "formation_energy_eV_per_atom": -1.545, "structure_is_from": "the Materials Project"}, {"formula": "MnSe", "space_group": "P6_3/mmc", "share_of_atoms": 0.4, "formation_energy_eV_per_atom": -0.93, "structure_is_from": "the Materials Project"}], "energy_above_that_mixture_meV_per_atom": 92}, "structure": {"cell": {"a": 3.803, "b": 19.097, "c": 6.582}, "sites": [["Mn", "4b", 0.25, 0.1529, 0], ["Hf", "4b", 0.25, 0.3433, 0.0416], ["Se", "4b", 0.25, 0.0911, 0.3515], ["Se", "4b", 0.25, 0.2494, 0.6852], ["Se", "4b", 0.25, 0.4188, 0.3517]], "relaxed_in": "r²SCAN+rVV10", "before_relaxation": {"source": "a calculated one from the Alexandria database", "space_group": "Ama2", "cell": {"a": 3.886, "b": 22.287, "c": 6.555}, "sites": [["Mn", "4b", 0.25, 0.1414, 0], ["Hf", "4b", 0.25, 0.331, 0.0902], ["Se", "4b", 0.25, 0.1199, 0.3738], ["Se", "4b", 0.25, 0.2361, 0.7795], ["Se", "4b", 0.25, 0.4161, 0.3522]]}}, "notes_on_the_results": {"notes": ["DFT reaches this structure both by itself and after a learned potential has taken the relaxation's first steps. No distortion of lower symmetry was looked for, except any that an order of spins or orbitals brings, so the crystal may be unstable against one.", "In a separate calculation of its elastic constants at 0 K, a strain lowered the structure's energy, so it came out mechanically unstable. These values are for it undistorted.", "The crystal's relaxation moved far from the starting structure.", "Through its 6 Se, Mn shares a face with 1 Hf, edges with 2 Mn and 4 Hf, and corners with 4 Mn (Mn–Se–Mn 137°) and 2 Hf. Through its 6 Se, Hf shares a face with 1 Mn, edges with 4 Mn and 2 Hf, and corners with 2 Mn and 4 Hf (Hf–Se–Hf 131°).", "The strongest bonds, judged by their lengths, form layers, and the shortest contact between those is Se–Se at 3.64 Å.", "The formation energy is relative to antiferromagnetic δ-Mn (lower in r²SCAN+rVV10 than its usual form), hcp Hf and trigonal Se.", "A non-collinear magnetic order, of which none was calculated, is likely to be lower.", "In its magnetic order, a distortion strains the crystal by up to 0.3% and shifts atoms by up to 0.03 Å, which is averaged out in the structure that is given. Before that averaging, Mn has 6 Se at 2.53 to 2.97 Å."]}, "run_times": {"relaxation_and_ground_state": ["The learned potential PET-OMat, first guess at the structure, which DFT may not use (10 atoms): 11 s on 4 vCPUs (AMD EPYC).", "r²SCAN+rVV10 single point, 4 runs (10 atoms, spin-polarised): from 16 s (36 k-points) to 30 s (96 k-points, light settings) on 4 vCPUs (AMD EPYC), summing to 91 s.", "r²SCAN+rVV10 single point, 18 runs (spin-polarised): from 13 s (10 atoms, 96 k-points, light settings) to 59 s (20 atoms, 96 k-points, light settings) on 16 vCPUs (AMD EPYC), summing to 7.2 min.", "r²SCAN+rVV10 relaxation, 7 runs (spin-polarised): from 10 s (10 atoms, 36 k-points, 2 steps) to 77 s (20 atoms, 48 k-points, 8 steps) on 16 vCPUs (AMD EPYC), summing to 4.1 min.", "r²SCAN+rVV10 single point with band energies, 3 runs (20 atoms, spin-polarised): from 20 s (24 k-points, bands at 12 k-points) to 95 s (100 k-points, bands at 88 k-points) on 16 vCPUs (AMD EPYC), summing to 2.7 min.", "r²SCAN+rVV10+SOC single point with band energies (20 atoms, 24 k-points, bands at 12 k-points): 65 s on 16 vCPUs (AMD EPYC).", "Together these used 4.1 vCPU-hours."]}}